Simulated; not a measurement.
{"material": "amorphous Hf₂Tb₂O₇ on monolayer MoS₂", "family": "amorphous insulators on monolayer channels", "design": {"channel": "MoS2", "host": "Hf", "guest": "Tb", "share": 0.5, "nitrogen": 0}, "what": "band alignment of amorphous Hf₂Tb₂O₇ and monolayer MoS₂, as the mean of 16 stacks", "method": "A stack is periodic, with one perfect trigonal prismatic sheet of 12 formula units between the two faces of a film of the insulator. The film was melted and quenched alone by the learned potential PET-MAD, with every mass set to 25 u, and four hydrogens on each face, which extra anions balance (two H₂O in an oxide). Restraints kept it within 21 Å, the anions apart, and each hydrogen on an anion near its face. That potential, with D3's dispersion, laid the sheet on the film and set the stack's height. Then r²SCAN+rVV10 relaxed its atoms for up to about eight steps at Γ, and r²SCAN at one other k-point lined up the sheet and the film's middle by the potentials at their atoms. The insulator's edges are medians over 6 cells of the glass alone, which PET-MAD quenched and r²SCAN relaxed. They are from PBE0 with 1/ε∞ of exact exchange, in one snapshot of PET-MAD's zero-point and 300 K vibrations. The sheet is cut from the 2H crystal, as r²SCAN+rVV10 relaxes that. Its edges are the free sheet's in HSE06, each moved as spin–orbit coupling moves r²SCAN's. The code is our DFT code, but for the crystal, the spin–orbit shifts and the glass's ε∞, which are VASP's. The optical permittivity is from r²SCAN in VASP.", "check_against_measurements": {"summary": "This method failed its check, against 20 barriers for holes by photoemission on MoS₂ and WS₂ of one or more layers. A change of insulator was 1.31 eV off (root mean square), where 0.5 was allowed and predicting no change gives 1.28. The values were 1.0 eV off, and the worst, one each of TiO₂ and ZnO, 2.5 eV. Three changes of channel on silica were 0.95 eV off, against 0.57. Six conduction edges by internal photoemission were from 0.4 eV too low to 1.4 eV too high. These figures are from before hydrogen was tethered to the anions in the melt. The channel's gap, which the barrier for electrons subtracts, is unchecked, as are the density, the permittivity and the bonds.", "properties": {}}, "known_limit": "Where our DFT code holds a lanthanide's 4f shell in the core, it uses pslibrary's PAW files with an added f projector. That projector was set by agreement with VASP, so a repeat in VASP isn't wholly independent.", "caveats": ["The barriers rest on the dipoles of the film's faces, which the potential and the assumed amount of hydrogen set, and the standard errors leave that out. The potential feels no long-range field, and nothing keeps a film unpolarised. So a stack's barriers are for the film's middle, between faces whose own can differ by 2 eV. An insulator that is grown on a sheet may meet it quite differently, and its screening of the sheet's gap isn't included.", "A stack has a gap if r²SCAN gives it over 0.3 eV at its one k-point. The others are averaged in, and the mean is unsound if they are the majority.", "The learned potential treated Tb as Y. DFT has Tb with its 4f shell in the core, so the edges leave out any 4f levels.", "By our own rule, a cell is partly crystallised if its cations' strongest Bragg peak is over half a perfect crystal's. Glassy ones have 0.15 to 0.4 of it, and some lie between.", "The hybrid's gaps of these glasses can miss those of real films by about 2 eV either way. Silica's is 9.9 eV against a measured 8.9 (Afanas'ev and Stesmans, 2000).", "The quick quench leaves defects in some films, such as molecules of water, or silicon with under four anions."], "against_photoemission": "This very pair wasn't compared. In the check's Hf₀.₆₄Al₀.₃₆O₁.₈₂ on multilayer MoS₂, the barrier for holes is 0.34 eV below one group's measured value. In the check's HfO₂ on multilayer MoS₂, the barrier for holes is 0.19 eV above the median of 2 series of measurements (whose values span 0.2 eV). This design may miss by another amount.", "percent_of_stacks_with_a_gap": 100.0, "channel_gap_ev": 2.088, "values": {"electron_barrier_ev": 3.179, "hole_barrier_ev": 0.745, "insulator_gap_ev": 6.013, "density_g_cm3": 8.545, "optical_permittivity": 3.986}, "standard_errors_of_sampling": {"electron_barrier_ev": 0.09, "hole_barrier_ev": 0.089, "insulator_gap_ev": 0.072, "density_g_cm3": 0.095, "optical_permittivity": 0.041}, "standard_deviation_between_stacks_ev": 0.301, "with_the_glass_edges_from": {"r2scan": {"electron_barrier_ev": 2.547, "hole_barrier_ev": -0.171}, "hse06": {"electron_barrier_ev": 2.892, "hole_barrier_ev": 0.511}, "dielectric_dependent_pbe0_at_rest": {"electron_barrier_ev": 3.253, "hole_barrier_ev": 0.909}}, "partly_crystallised_but_counted_with_the_rest": {"stacks": "1 of 16", "cells_of_the_glass": "1 of 6"}, "estimate_for_four_sheets": {"how": "No such stack was calculated. Four free sheets' edges are placed by the potentials at their outermost sheet's atoms, in the monolayer's line-up. They are from a 6×6 k-mesh, which can widen the gap by about 0.1 eV.", "electron_barrier_ev": 3.187, "hole_barrier_ev": 1.285, "channel_gap_ev": 1.541}, "definitions": "The barrier for holes is the channel's valence edge less the insulator's, and that for electrons is the insulator's conduction edge less the channel's. By our own rule, the glass's valence edge passes over one filled level for every 20 anions, which in oxides usually puts it 0.2 to 0.7 eV under the highest, and with nitrogen can put it further. Its conduction edge passes over up to as many empty levels that are spread over fewer than ten atoms.", "run_times": ["r²SCAN and HSE06 on the channel in our DFT code, 2 runs (3 to 12 atoms): 8 to 30 s each on 16 vCPUs (AMD EPYC, Intel Xeon).", "melt, quench and vibrations of the glass with PET-MAD, 6 runs (99 atoms): 1,661 to 1,949 s each on 4 vCPUs (AMD EPYC).", "r²SCAN relaxation of the glass in our DFT code, 6 runs (99 atoms): 117 to 983 s each on 16 vCPUs (AMD EPYC, Intel Xeon).", "levels of the glass in our DFT code, once with HSE06 and twice with dielectric-dependent PBE0, 6 runs (99 atoms): 325 to 671 s each on 16 vCPUs (AMD EPYC, Intel Xeon).", "melt and quench of the film with PET-MAD, 16 runs (122 atoms): 697 to 2,411 s each on 4 vCPUs (AMD EPYC, Intel Xeon).", "relaxation of the sheet on the film with PET-MAD and D3, 16 runs (158 atoms): 283 to 1,664 s each on 4 vCPUs (AMD EPYC, Intel Xeon).", "r²SCAN+rVV10 relaxation of the stack in our DFT code, 16 runs (158 atoms): 76 to 209 s each on 16 vCPUs (AMD EPYC)."]}